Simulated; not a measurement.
{"formula": "ZrCo4Zn8", "space_group": "I4/mmm", "property": "plasma frequency and Fermi velocity", "method": {"name": "r²SCAN", "program": "The DFT code and BoltzTraP2 26.3.1", "known_error": "In our tests on 28 metals, its plasma frequencies missed the measured ones by 13% in the median and were mostly too high, most of all in the magnets Fe and FeSn, at 1.7 and 2.6 times the measured."}, "notes": ["BoltzTraP2 interpolated the bands from 780 irreducible k-points. The sums over the Fermi surface are at 300 K, without spin–orbit coupling. The plasma frequency is Drude's, unscreened. All electrons are taken to have one mean free path λ, which isn't calculated. Correlations that make electrons heavier are left out.", "These are the figures of the magnetic order that is given, and can change much with that order.", "The remaining notes are on the crystal's structure and ground state.", "r²SCAN puts the magnetic metals Cr, Fe and Co too low in energy beside many of their compounds, so one that has been made can seem unstable, most of all where that element is among its competing phases.", "r²SCAN can give a metal moments that are too large, or that the real one lacks, and can choose the wrong order."], "structure": {"cell": {"a": 8.518, "c": 4.843}, "sites": [["Zr", "2a", 0, 0, 0], ["Co", "8f", 0.25, 0.25, 0.25], ["Zn", "8i", 0.3389, 0, 0], ["Zn", "8j", 0.2801, 0.5, 0]], "relaxed_in": "r²SCAN", "starting_structure": "a calculated one from the Alexandria database"}, "values": {"plasma_frequency_eV": 3.5, "rms_fermi_velocity_1e5_m_per_s": 3.57, "resistivity_times_mean_free_path_1e-16_ohm_m2": 16.2, "lowest_plasma_frequency_eV": 2.82, "highest_plasma_frequency_eV": 3.79, "resistivity_times_mean_free_path_along_best_axis_1e-16_ohm_m2": 13.6, "resistivity_times_mean_free_path_along_worst_axis_1e-16_ohm_m2": 26.3, "spin_polarisation_of_current_percent": 21}, "ground_state": {"method": "r²SCAN", "program": "dft", "energy_above_hull_meV_per_atom": 31, "magnetic_order": "ferromagnetic"}, "notes_on_the_results": {"notes": ["The plasma frequency is 3.79 eV in the ab plane and 2.82 along c, with a root mean square of 3.50.", "The resistivity times λ is 13.6 × 10⁻¹⁶ Ω m² in the ab plane and 26.3 along c, with a harmonic mean of 16.2.", "The mean plasma frequency is 2.72 eV for the majority spin and 2.20 eV for the minority spin, which add in squares. In these sums the two spins have 0.24 and 0.25 states per eV and atom, with root-mean-square velocities of 3.97 and 3.13 × 10⁵ m/s. With one relaxation time, the current's spin polarisation is 21%, in favour of the majority spin."]}, "run_times": {"this_property": ["r²SCAN single point with band energies, 8 runs (13 atoms, 640 k-points, spin-polarised): from 27 s (bands at 60 k-points) to 81 s (bands at 320 k-points) on 16 vCPUs (Intel Xeon), summing to 6.8 min.", "BoltzTraP2, band interpolation and Boltzmann transport, 4 runs (13 atoms, 14 bands): from 5 s (60 irreducible k-points) to 10 s (780 irreducible k-points) on 4 vCPUs (AMD EPYC), summing to 29 s.", "Together these used 1.9 vCPU-hours."]}}